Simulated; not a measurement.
{"formula": "FeTi2O5", "space_group": "C2/c", "property": "lattice thermal conductivity", "of": {"temperature_K": 600}, "method": {"name": "the phonons' Boltzmann equation with three-phonon, four-phonon and isotope scattering but none by spins, and wave-like tunnelling between branches, on forces from r²SCAN+U", "program": "The DFT code, phono3py 4.13 and FourPhonon 1.3, with our own scripts for the force constants", "known_error": "In our test of r²SCAN near 300 K on 7 crystals with such strongly damped phonons, it was typically a factor of 1.4 from the measured value, and mostly too low. None of those was a metal or a magnet, or held hydrogen."}, "notes": ["The crystal is taken as perfectly ordered, and any mixing of its elements on one kind of site, as in a solid solution, would usually lower the conductivity, and greatly if their masses differ widely.", "The conductivity is a mean over directions, for the perfect lattice as it is at 0 K, whether or not that survives to this temperature.", "The force constants were fitted to the forces in 46 randomly displaced supercells, with Born charges found by perturbation theory with PBEsol+U, on the crystal as relaxed in that, with a U of 3.5 eV on Fe.", "The forces are those of the antiferromagnetic state that was calculated, at 0 K. Heat that the spins carry is left out, and so is their scattering of phonons. That scattering would lower the lattice's part, above all where the spins are disordered. In our test at 300 K, MnF₂, MnO and MnTe, and NiO and Fe₂O₃ with a U, came out at 0.7 to 1.4 times their measured conductivities, but Cr₂O₃ at 3.4 times.", "The strongest bonds set the cubic forces' share, which says little of a loosely held atom.", "The carriers' medians are weighted by the heat that each mode carries, and that of the free path needn't be the product of the other two. These medians follow whichever modes still carry the heat, so more scattering can raise them.", "Branches are counted from the lowest at each wavevector.", "The phonons' mesh has 450 wavevectors, and a listed mode's share of the heat is that of all its equivalent wavevectors together. The modes nearest Γ also stand for the longer waves that the mesh misses, so their shares, and those of the lowest frequencies, depend on the mesh.", "Tunnelling between branches is in the conductivity, and is left out of the shares of the heat and of the medians.", "An element's sites are numbered in the order in which the structure lists them.", "The heat capacity and the diffusivity too are the vibrations' alone.", "Wavevectors q are in the reciprocal axes of the conventional cell.", "The remaining notes are on the crystal's structure and ground state.", "In our tests on oxides, the gap in r²SCAN with a U missed measured ones by 0.5 eV on average, and was about as often too wide as too narrow.", "r²SCAN+U can choose the wrong magnetic order, or give one to a crystal that really has none."], "caution": "Some of these results are doubtful; see the notes after them.", "structure": {"cell": {"a": 10.064, "b": 5.201, "c": 7.047, "beta": 110.59}, "sites": [["Fe", "4a", 0, 0, 0], ["Ti", "8f", 0.1336, 0.4832, 0.2186], ["O", "4e", 0, 0.2128, 0.25], ["O", "8f", 0.0858, 0.362, 0.9426], ["O", "8f", 0.1972, 0.1808, 0.6664]], "relaxed_in": "r²SCAN+U (U = 2.5 eV on Fe and 1.4 eV on Ti)", "starting_structure": "a calculated one from the Open Quantum Materials Database"}, "values": {"conductivity_W_per_m_K": 3.5, "conductivity_by_axis_W_per_m_K": {"a": 3.3, "b": 3.4, "c": 3.8}, "isotopically_pure_conductivity_W_per_m_K": 3.5, "conductivity_in_100_nm_grains_W_per_m_K": 3.1, "conductivity_by_axis_within_one_100_nm_grain_W_per_m_K": {"a": 2.9, "b": 3.0, "c": 3.5}, "frequency_below_which_heat_is_carried_in_100_nm_grains_cm-1": {"50%": 95, "90%": 370}, "percent_of_heat_by_the_lowest_three_branches_in_100_nm_grains": 66, "lattice_thermal_diffusivity_mm2_per_s": 0.98, "isochoric_heat_capacity_MJ_per_m3_K": 3.55, "heat_carriers": {"median_free_path_nm": 10, "median_speed_km_per_s": 3.7, "median_lifetime_ps": 2.2, "percent_of_heat_capacity_that_carries_half_the_heat": 0.66}, "frequency_below_which_heat_is_carried_cm-1": {"50%": 83, "90%": 331}, "percent_of_heat_by_frequency_cm-1": {"0 to 50": 20, "50 to 100": 40, "100 to 150": 14, "150 to 200": 6, "200 to 250": 5, "250 to 300": 3, "300 to 350": 2, "350 to 400": 2, "400 to 450": 1, "450 to 500": 1, "over 500": 5}, "percent_of_heat_by_branch": {"1": 20, "2": 31, "3": 21, "4": 2, "5": 1, "6": 1, "7 to 48": 24}, "modes_that_carry_the_most_heat": [{"branch": 2, "at": "q = (1/5, 0, 0)", "equivalent_wavevectors": 2, "frequency_cm-1": 27, "speed_km_per_s": 3.8, "lifetime_ps": 39, "percent_of_heat": 4.0}, {"branch": 3, "at": "q = (0, 1/9, 0)", "equivalent_wavevectors": 2, "frequency_cm-1": 57, "speed_km_per_s": 7.9, "lifetime_ps": 7.7, "percent_of_heat": 3.4}, {"branch": 2, "at": "q = (0, 1/9, 0)", "equivalent_wavevectors": 2, "frequency_cm-1": 29, "speed_km_per_s": 4.0, "lifetime_ps": 23, "percent_of_heat": 2.7}, {"branch": 3, "at": "q = (1/5, 1/9, 0)", "equivalent_wavevectors": 4, "frequency_cm-1": 77, "speed_km_per_s": 7.4, "lifetime_ps": 3.5, "percent_of_heat": 2.4}, {"branch": 3, "at": "q = (0, 0, 1/5)", "equivalent_wavevectors": 2, "frequency_cm-1": 83, "speed_km_per_s": 7.8, "lifetime_ps": 3.9, "percent_of_heat": 2.3}, {"branch": 2, "at": "q = (1/5, 0, −1/5)", "equivalent_wavevectors": 2, "frequency_cm-1": 44, "speed_km_per_s": 4.3, "lifetime_ps": 11, "percent_of_heat": 2.0}, {"branch": 1, "at": "q = (1/5, 1/9, −1/5)", "equivalent_wavevectors": 4, "frequency_cm-1": 50, "speed_km_per_s": 3.9, "lifetime_ps": 9.0, "percent_of_heat": 2.0}, {"branch": 3, "at": "q = (1/5, 0, −1/5)", "equivalent_wavevectors": 2, "frequency_cm-1": 81, "speed_km_per_s": 7.5, "lifetime_ps": 3.5, "percent_of_heat": 1.9}], "heat_capacity_weighted_anharmonic_linewidth_percent_of_frequency": 6.8, "cubic_forces_at_classical_thermal_displacements_percent_of_harmonic": 22, "four_phonon_percent_of_heat_carrying_phonons_scattering": 10, "tunnelling_percent_of_conductivity": 32}, "ground_state": {"method": "r²SCAN+U", "program": "dft", "energy_above_hull_meV_per_atom": 18, "magnetic_order": "antiferromagnetic"}, "notes_on_the_results": {"notes": ["The conductivity would be 8% higher without four-phonon scattering, and unchanged in the relaxation-time approximation.", "Our own correction for the longest sound waves, which phono3py's mesh samples poorly, gives 10% of the conductivity.", "The grains' walls are taken to scatter every phonon. The conductivity in grains includes 1.1 W/(m K) of tunnelling, which was calculated again with the walls' scattering added to the modes' widths. The values by axis within one grain include tunnelling.", "Tunnelling isn't calculated again for the mean values without four-phonon scattering and with one isotope of each element, but is held at 1.1 W/(m K).", "By the fitted force constants, the lowest optical mode at Γ is 133 cm⁻¹, moving the atoms mostly along a, with 84% of its kinetic energy on Ti and 16% on O; and the lowest mode of the waves that double the cell, at q = (0, 0, 1/2), is 88 cm⁻¹, moving the atoms mostly along a, with 50% of its kinetic energy on Ti, 25% on O (10% on O3) and 25% on Fe. A mode can be low because its atoms are heavy, so these shares needn't show which atom is held most loosely.", "At 600 K its phonons are strongly damped. Heat then also shifts their frequencies, which is left out, and can change the value by a third or more.", "A separate calculation of its harmonic spectrum, by frozen waves, found no imaginary mode at its own wavevectors.", "The remaining notes are on the crystal's structure and ground state.", "Another structure of this formula, one from the Materials Project in space group Cmcm, lies 16 meV per atom below the crystal."]}, "run_times": {"this_property": ["Drawing of randomly displaced supercells: 3 s on 4 vCPUs (AMD EPYC).", "r²SCAN+U single point, 50 runs (spin-polarised): from 78 s (96 atoms, 2×2×2 k-mesh) to 15 min (160 atoms, 2×2×2 k-mesh) on 16 vCPUs, summing to 3.1 h.", "PBEsol+U single point, 2 runs (32 atoms, 36 k-points, spin-polarised): 21 to 23 s each on 4 vCPUs (AMD EPYC).", "PBEsol+U single point (32 atoms, 120 k-points, spin-polarised): 88 s on 16 vCPUs (Intel Xeon).", "PBEsol+U search for the lowest filling of the orbitals (32 atoms, 9 k-points, spin-polarised, light settings): 67 s on 4 vCPUs (AMD EPYC).", "PBEsol+U relaxation (32 atoms, 36 k-points, spin-polarised, 9 steps): 19 s on 16 vCPUs (AMD EPYC).", "PBEsol+U single point with band energies, 3 runs (32 atoms, 120 k-points, spin-polarised): from 34 s (bands at 15 k-points) to 79 s (bands at 75 k-points) on 16 vCPUs (Intel Xeon), summing to 2.5 min.", "PBEsol+U DFPT permittivity and Born charges with their ground state (32 atoms, 72 k-points, further k-points of its own for the field's response, spin-polarised): 6.2 min on 16 vCPUs (AMD EPYC).", "phono3py and FourPhonon, phonon Boltzmann transport with three-phonon scattering and randomly sampled four-phonon processes, after a fit of force constants to given forces (16 atoms, 450 three-phonon q-points): 5.5 min on 16 vCPUs (Intel Xeon).", "Together these used 55 vCPU-hours."]}}